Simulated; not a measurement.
{"formula": "BaYAgTe2S", "space_group": "Cmcm", "property": "electric field gradients and quadrupole couplings", "method": {"name": "r²SCAN+rVV10", "program": "dft", "known_error": "In our tests on 74 crystals, 83 quadrupole couplings of various elements lay typically 10% from the measured ones, and within 25% four times in five, though small ones can be far off."}, "notes": ["The gradients are for atoms at rest. Vzz is the tensor's principal value of largest size. A coupling is the size of eQVzz/h, for the isotope's tabulated quadrupole moment Q (Stone, IAEA, INDC(NDS)-0833, 2021).", "Spin–orbit coupling is left out, which can move the gradients at and beside Te. In our tests it moved some heavy elements' by next to nothing, and Bi's in Bi₂Se₃ by over half.", "The remaining notes are on the crystal's structure and ground state.", "r²SCAN+rVV10 puts Cu's and Ag's filled d levels too high, so such a compound's gap is typically 0.6 to 1.1 eV too narrow, and can close.", "With spin–orbit coupling a gap in r²SCAN+rVV10 is usually too narrow, so it needn't be nearer the real one than the gap without."], "caution": "Some of these results are doubtful; see the notes after them.", "structure": {"cell": {"a": 4.404, "b": 14.74, "c": 10.723}, "sites": [["Ag", "4c", 0, 0.4791, 0.25], ["Ba", "4c", 0, 0.7298, 0.25], ["Y", "4a", 0, 0, 0], ["Te", "8f", 0, 0.3577, 0.0528], ["S", "4c", 0, 0.0692, 0.25]], "relaxed_in": "r²SCAN+rVV10", "starting_structure": "a calculated one from the Open Quantum Materials Database"}, "values": {"sites": {"Ag": {"Vzz_1e21_V_per_m2": -1.26, "asymmetry": 0.46}, "Ba": {"Vzz_1e21_V_per_m2": -1.75, "asymmetry": 0.13, "isotope": "137Ba", "quadrupole_coupling_size_MHz": 9.98, "highest_NQR_line_MHz": 5.0}, "Y": {"Vzz_1e21_V_per_m2": 1.25, "asymmetry": 0.93}, "Te": {"Vzz_1e21_V_per_m2": 11.6, "asymmetry": 0.12}, "S": {"Vzz_1e21_V_per_m2": 4.17, "asymmetry": 0.52, "Vzz_axis": "along a", "isotope": "33S", "quadrupole_coupling_size_MHz": 6.99, "highest_NQR_line_MHz": 3.65}}}, "ground_state": {"method": "r²SCAN+rVV10", "program": "dft", "energy_above_hull_meV_per_atom": 37, "magnetic_order": "none"}, "notes_on_the_results": {"notes": ["By Löwdin's projections, S's p orbital along the axis of Vzz holds 1.59 electrons, and the two across it 1.64 each on average. These counts move charge from anions to cations, so they compare only between sites with like neighbours, and to about 0.03 electron. In our tests an imbalance of under 0.2 electron followed the gradient poorly.", "Where the asymmetry is near 1, Vzz's sign and axis say little."]}, "run_times": {"this_property": ["r²SCAN+rVV10 single point with electric field gradients (12 atoms, 120 k-points): 27 s on 4 vCPUs (AMD EPYC).", "r²SCAN+rVV10 single point (12 atoms, 120 k-points): 36 s on 4 vCPUs (AMD EPYC).", "Together these used 4.2 vCPU-minutes."]}}